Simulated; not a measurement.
{"formula": "NaTlF4", "space_group": "P3_121", "property": "Bader charges", "method": {"name": "r²SCAN, with Bader's analysis of the density", "program": "our DFT code", "known_error": "In our tests on over 100 crystals, our DFT code's and VASP's mean charges of an element differed by 0.01 e in the median, and by about 0.3 e at most, in perchlorates, where our DFT code's match a calculation with all the electrons."}, "notes": ["A Bader charge is not an oxidation state: in a salt it's usually smaller, and in an alloy it also counts how the atoms share the space.", "Our own script averages the atoms' charges, and gives any maximum of the density on a bond between two like atoms of a non-metal or metalloid to those atoms.", "The values leave out spin–orbit coupling.", "The remaining notes are on the crystal's structure and ground state.", "The gap of a halide in r²SCAN is typically 25 to 35% too narrow, by our tests."], "values": {"mean_charges_e": {"Na": 0.91, "Tl": 1.97, "F": -0.72}, "mean_basin_volumes_Å3": {"Na": 8.2, "Tl": 14.3, "F": 14.2}}, "structure": {"cell": {"a": 7.622, "c": 9.476}, "sites": [["Na", "6c", 0.1703, 0.5023, 0.3227], ["Tl", "3a", 0.1733, 0, "1/3"], ["Tl", "3a", 0.66, 0, "1/3"], ["F", "6c", 0.0051, 0.155, 0.4148], ["F", "6c", 0.0208, 0.6902, 0.4207], ["F", "6c", 0.1466, 0.4822, 0.5732], ["F", "6c", 0.1845, 0.4881, 0.072]], "relaxed_in": "r²SCAN", "starting_structure": "a calculated one from the Materials Cloud three-dimensional crystals database, as copied in the data set Massive Atomic Diversity"}, "ground_state": {"method": "r²SCAN", "program": "our DFT code", "energy_above_hull_meV_per_atom": 0, "magnetic_order": "none"}, "run_times": {"this_property": ["Our DFT code, r²SCAN single point with Bader charges (36 atoms, 100 k-points): 22 s on 16 vCPUs (AMD EPYC)."]}}